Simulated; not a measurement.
{"formula": "Rb2Gd2Te3S", "space_group": "P3m1", "property": "orbital make-up of the electronic states", "method": {"name": "r²SCAN+rVV10, with Löwdin's projections of the states", "program": "our DFT code", "known_error": "In our tests on 61 crystals, our DFT code and VASP agreed within 0.05 eV on a centre and 1 point on a share nine times in ten, but another choice of orbitals often changes a share by 10 to 60% of itself, and typically moves a centre by 0.1 eV, or by 0.3 for an early metal's d and 0.7 for a metal's p."}, "notes": ["Our DFT code projects the states on free atoms' orbitals, made orthogonal by Löwdin's method, and our own script averages over energy, so counts and shares are approximate.", "A shell's centre is the mean energy of the middle 80% of its filled states, over all its element's atoms, and its marks are the means around their 10% and 90% points. Its count includes its share of the bonds, so a formally empty shell has one too.", "r²SCAN puts Gd's filled 4f states about 3 eV too high, and its empty ones too low.", "Energies are from the valence-band top, and states are counted down to −12 eV, or −17 for Rb 4p, Gd 5d, Te 5s, Te 5p and S 3p. A shell may have gaps between its marks, so its centre is a mean and needn't be a level. Weight in a distant band can pull a mark far out, and the centre too.", "The shares of the highest filled and the lowest empty state are means over any states that are degenerate with them. Those within 0.3 eV can differ, since a flatter band nearby can outweigh that state.", "The rest of the states lies in shells that aren't named, such as most elements' outer s, or in no orbital, as between the atoms. Most metals' empty p shells aren't projected on, so their neighbours' counts and shares take in part of that weight.", "The d shell of Gd is wide enough to take in part of the neighbours' states, so its weight in the filled states can be too high.", "These states are calculated without spin–orbit coupling, which would split Gd 4f, Rb 4p and Te 5p.", "The remaining notes are on the crystal's structure and ground state.", "The gap in r²SCAN+rVV10 is typically 20 to 30% too narrow, by our tests.", "With spin–orbit coupling a gap in r²SCAN+rVV10 is usually too narrow, so it needn't be nearer the real one than the gap without.", "r²SCAN+rVV10 can choose the wrong magnetic order, or give one to a crystal that really has none."], "caution": "The crystal's structure or ground state is in some doubt; see the notes after the results.", "structure": {"cell": {"a": 4.394, "c": 16.581}, "sites": [["Rb", "1a", 0, 0, 0], ["Rb", "1b", "1/3", "2/3", 0.4789], ["Gd", "1c", "2/3", "1/3", 0.2176], ["Gd", "1c", "2/3", "1/3", 0.7397], ["Te", "1a", 0, 0, 0.3262], ["Te", "1a", 0, 0, 0.6329], ["Te", "1b", "1/3", "2/3", 0.8469], ["S", "1b", "1/3", "2/3", 0.1374]], "relaxed_in": "r²SCAN+rVV10", "starting_structure": "a calculated one from the Open Quantum Materials Database"}, "values": {"filled_shells": {"Rb 4p": {"electrons_per_atom": 6.0, "centre_eV": -11.31, "lower_mark_eV": -11.5, "upper_mark_eV": -10.9}, "Gd 5d": {"electrons_per_atom": 1.8, "centre_eV": null, "lower_mark_eV": null, "upper_mark_eV": -1.1}, "Gd 4f": {"electrons_per_atom": 7.1, "centre_eV": -5.11, "lower_mark_eV": -5.2, "upper_mark_eV": -5.0}, "Te 5s": {"electrons_per_atom": 1.7, "centre_eV": -10.04, "lower_mark_eV": -10.8, "upper_mark_eV": -9.6}, "Te 5p": {"electrons_per_atom": 4.8, "centre_eV": -1.65, "lower_mark_eV": -2.9, "upper_mark_eV": -0.7}, "S 3p": {"electrons_per_atom": 4.9, "centre_eV": -2.57, "lower_mark_eV": -3.3, "upper_mark_eV": -1.4}}, "shares_within_0.3_eV_of_the_valence_band_top_percent": {"Te 5p": 89, "Gd 4f": 5, "Gd 5d": 4, "the rest": 2}, "shares_within_0.3_eV_of_the_conduction_band_bottom_percent": {"Gd 4f": 46, "Gd 5d": 41, "Te 5p": 3, "S 3p": 1, "the rest": 10}, "shares_of_the_highest_filled_state_percent": {"Te 5p": 93, "Gd 4f": 6, "the rest": 1}, "shares_of_the_lowest_empty_state_percent": {"Gd 5d": 76, "Te 5p": 5, "S 3p": 1, "Gd 4f": 1, "the rest": 17}}, "ground_state": {"method": "r²SCAN+rVV10", "program": "our DFT code", "energy_above_hull_meV_per_atom": 30, "magnetic_order": "antiferromagnetic", "kind_of_order_is_decided_in_this_method": false}, "notes_on_the_results": {"notes": ["Part of Gd 5d lies far down, among the s bands, which pull its lower mark down to −9.6 eV, and can pull its centre too, which comes out at −2.77 eV, so neither is given as a value.", "The highest energy at which Rb 4p holds most of the states is −11.13 eV, and the next band begins 0.45 eV above that.", "The remaining notes are on the crystal's structure and ground state.", "The magnetic order is undecided, since the lowest states are too close to rank with confidence.", "The gap depends on the order: in r²SCAN+rVV10 and on the same k-points, another state, with a net moment of 7.0 μB per formula unit, has a gap that is 0.28 eV narrower."]}, "run_times": {"this_property": ["Our DFT code, r²SCAN+rVV10 single point with density of states (16 atoms, 72 k-points, 416-point k-mesh for the density of states, spin-polarised): 8.2 min on 16 vCPUs (Intel Xeon)."]}}